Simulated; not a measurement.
{"formula": "CuCrO2", "space_group": "R-3m", "property": "the electronic and static permittivities, Born charges and optical vibrations at Γ", "method": {"name": "the dielectric response, starting from the crystal as relaxed in revPBE+D3", "program": "our DFT code", "run_in": "revPBE+D3", "as_run": ["Our DFT code calculated the response to a field and the vibrations at Γ by perturbation theory in revPBE+D3, for the relaxed crystal, in its magnetic order and averaged over that order's domains."], "by_quantity": ["birefringence: revPBE+D3, of the electrons alone, at long wavelengths; in size", "refractive index: revPBE+D3, of the electrons alone, at long wavelengths"], "in_general": "Perturbation theory gives the electronic permittivity and, except in most magnets, the Born charges. Where it can't take the ground state's functional, another stands in. Harmonic vibrations give the ions' part. Against measurements, r²SCAN's electronic permittivity was typically 5% off (HSE06's 2%), at worst 31% high or 66% low, and the top frequency 3%. Across 120 crystals, r²SCAN's static permittivity was typically 4% off below 20, and 21% above. Our DFT code gives the electrons' response and force constants. A repeat uses VASP. Our own scripts take slopes where runs give only forces or Berry phases, impose symmetry and sum rules, find the modes, and apply Gonze and Lee's formulas."}, "notes": ["Our DFT code calculated the response to a field and the vibrations at Γ by perturbation theory in revPBE+D3, for the relaxed crystal, in its magnetic order and averaged over that order's domains."], "values": {"electronic_permittivity": 8.97, "static_permittivity": 11.9, "refractive_index": 2.995, "birefringence": 0.24, "lowest_optical_vibration_at_Γ_in_cm⁻¹": 133, "highest_vibration_at_Γ_without_the_longitudinal_shift_in_cm⁻¹": 675, "highest_vibration_at_Γ_with_the_longitudinal_shift_in_cm⁻¹": 723}, "structure": {"cell": {"a": 2.918, "c": 17.415}, "sites": [["Cu", "3a", 0, 0, 0], ["Cr", "3b", 0, 0, 0.5], ["O", "6c", 0, 0, 0.1065]], "relaxed_in": "revPBE+D3", "starting_structure": "a measured one from the Crystallography Open Database"}, "notes_on_the_results": {"notes": ["Electronic permittivity ε∞, with the ions held: 9.44 in the plane of a and b and 8.03 along c, with a mean of 8.97. Well below the gap and above the vibrations, the mean gives a refractive index of 2.995, and the birefringence is 0.240, with the lower index for a field along c.", "Born charges in e, as means over directions: Cu +0.93 (principal values +0.63, +0.63 and +1.53), Cr +3.01 (principal values +1.86, +3.59 and +3.59), O −1.97 (principal values −2.11, −2.11 and −1.70).", "Static permittivity, with the ions free and the cell held: 13.3 in the plane of a and b and 9.19 along c, with a mean of 11.9. Of the 2.95 that the ions add to the mean, 2.53 comes from the vibration at 495 cm⁻¹ (kinetic energy 67% O and 33% Cr) and 0.39 from that at 675 cm⁻¹ (78% O and 14% Cr). The polar vibrations' mean frequency, weighted by what each adds and taken over inverse squares, is 511 cm⁻¹. That leaves out those under 495 cm⁻¹, which together add only 0.03.", "Optical vibrations at Γ, without the longitudinal shift, in cm⁻¹: 133* (×2), 373*, 439 (×2), 495* (×2), 669, 675*. Those marked * are infrared-active. The lowest one's kinetic energy is 57% Cu, 32% Cr and 11% O, and the highest one's 78% O and 14% Cr. With the field that a long polar wave brings, the highest frequency in any direction is 723 cm⁻¹."]}, "run_times": {"this_calculation": ["Our DFT code, revPBE+D3 DFPT Γ-point phonons, permittivity and Born charges with their ground state (16 atoms, 90 k-points, 384-point k-mesh for the field's response in a reduced basis, spin-polarised): 13 min on 16 vCPUs (Intel Xeon)."]}}